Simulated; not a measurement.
{"formula": "Ba2MgPt4Ge3", "space_group": "P-4m2", "property": "relaxed structure and formation energy", "method": {"name": "r²SCAN", "program": "our DFT code", "known_error": "On alloys and other crystals with few anions or none in our tests, it missed measured formation enthalpies by 0.05 eV per atom and volumes by 1.5% on average. Its competing phases and elements may have used any of our builds. Put on one zero, their energies agreed within 0.13 meV per atom in nine of ten, but about one magnetic run in fifty ended in another state."}, "notes": ["A learned potential took the relaxation's first steps, and DFT finished it. No distortion of lower symmetry was looked for, except any that an order of spins or orbitals brings, so the crystal may be unstable against one.", "The values with spin–orbit coupling rest on a further run, with no atom moved. All the others leave it out. In our tests on six compounds, our DFT code and VASP differed by 0.01 eV per atom on average in the coupling's effect on the formation energy.", "The hull is built from a list of measured and predicted phases of these elements, in the same method. Most of those were relaxed by a learned potential and then loosely by DFT, which in a few left the potential's cell as it was.", "In our tests the cohesive energies of 22 transition metals missed by 0.4 eV per atom on average, and a compound carries its elements' errors in proportion.", "The states at the Fermi level are averaged over about 0.1 eV.", "A label such as Pt1 counts that element's sites, in the structure's order.", "The formation energy is relative to bcc Ba, hcp Mg, fcc Pt and diamond Ge.", "Our list of phases has no other structure of this formula, so none was compared."], "structure": {"cell": {"a": 4.494, "c": 10.479}, "sites": [["Ba", "2g", 0, 0.5, 0.2522], ["Mg", "1a", 0, 0, 0], ["Pt", "1c", 0.5, 0.5, 0.5], ["Pt", "1d", 0, 0, 0.5], ["Pt", "2g", 0, 0.5, 0.8682], ["Ge", "1b", 0.5, 0.5, 0], ["Ge", "2g", 0, 0.5, 0.6187]], "relaxed_in": "r²SCAN", "before_relaxation": {"source": "a calculated one from the Alexandria database", "space_group": "P-4m2", "cell": {"a": 4.527, "c": 10.61}, "sites": [["Ba", "2g", 0, 0.5, 0.2523], ["Mg", "1a", 0, 0, 0], ["Pt", "1c", 0.5, 0.5, 0.5], ["Pt", "1d", 0, 0, 0.5], ["Pt", "2g", 0, 0.5, 0.8683], ["Ge", "1b", 0.5, 0.5, 0], ["Ge", "2g", 0, 0.5, 0.618]]}}, "values": {"formation_energy_eV_per_atom": -0.817, "energy_above_hull_meV_per_atom": 97, "cohesive_energy_eV_per_atom": 4.83, "band_gap_eV": 0.0, "states_at_fermi_level_per_eV_per_atom": 0.59, "unenhanced_sommerfeld_coefficient_mJ_per_K2_per_mol_of_atoms": 1.4, "density_g_per_cm3": 10.18, "volume_Å3_per_atom": 21.16, "magnetic_order": "none", "formation_energy_with_spin_orbit_eV_per_atom": -0.79, "band_gap_with_spin_orbit_eV": 0.0, "states_at_fermi_level_with_spin_orbit_per_eV_per_atom": 0.55, "dimensions_of_bonding": 3, "is_polar": false, "nearest_neighbours_Å": {"Pt–Ge": 2.57, "Mg–Pt": 2.64, "Ba–Pt": 3.42}, "neighbours": {"Ba": "8 Pt (4 at 3.42 and 4 at 3.43 Å), 6 Ge (4 at 3.45 and 2 at 3.47 Å) and 2 Mg at 3.47 Å [1 more Ge at 3.84 Å]", "Mg": "4 Pt at 2.64 Å, 4 Ge at 3.18 Å and 4 Ba at 3.47 Å", "Pt1 and Pt2": "4 Ge at 2.57 Å, 4 Pt at 3.18 Å and 4 Ba at 3.43 Å", "Pt3": "3 Ge (1 at 2.62 and 2 at 2.64 Å), 2 Mg at 2.64 Å and 4 Ba at 3.42 Å", "Ge1": "4 Pt at 2.64 Å, 4 Mg at 3.18 Å and 4 Ba at 3.47 Å [distorted cuboctahedron]", "Ge2": "5 Pt (4 at 2.57 and 1 at 2.62 Å) and 4 Ba at 3.45 Å [1 more Ba at 3.84 Å]"}, "lowest_mixture_of_other_formulas": [{"formula": "BaPt2Ge2", "space_group": "C2/c", "share_of_atoms": 0.5, "formation_energy_eV_per_atom": -0.85, "structure_is_from": "OQMD"}, {"formula": "BaPtGe", "space_group": "P2_13", "share_of_atoms": 0.3, "formation_energy_eV_per_atom": -1.021, "structure_is_from": "the Materials Project"}, {"formula": "MgPt", "space_group": "P4/mmm", "share_of_atoms": 0.2, "formation_energy_eV_per_atom": -0.912, "structure_is_by_analogy": true}], "energy_above_that_mixture_meV_per_atom": 97}, "notes_on_the_results": {"notes": ["No lower state came from starting with parallel or opposed spins."]}, "run_times": {"relaxation_and_ground_state": ["The learned potential PET-MAD, first guess at the structure, which DFT may not use (10 atoms): 14 s on 4 vCPUs (AMD EPYC).", "Our DFT code, r²SCAN single point, 11 runs: from 13 s (10 atoms, 144 k-points, light settings) to 50 s (20 atoms, 72 k-points, spin-polarised, light settings) on 4 vCPUs, summing to 5.1 min.", "Our DFT code, r²SCAN single point (20 atoms, 72 k-points, spin-polarised, light settings): 33 s on 16 vCPUs (Intel Xeon).", "Our DFT code, r²SCAN relaxation (10 atoms, 196 k-points, 6 steps): 14 s on 16 vCPUs (Intel Xeon).", "Our DFT code, r²SCAN single point with band energies (10 atoms, 216 k-points, bands at 121 k-points): 22 s on 16 vCPUs (AMD EPYC).", "Our DFT code, r²SCAN single point with density of states (10 atoms, 147 k-points, 1,176-point k-mesh for the density of states): 15 s on 16 vCPUs (AMD EPYC).", "Our DFT code, r²SCAN+SOC single point with density of states (10 atoms, 147 k-points, 1,176-point k-mesh for the density of states): 80 s on 16 vCPUs (Intel Xeon).", "Together these used 65 vCPU-minutes."]}}